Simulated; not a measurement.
{"formula": "C10H10BiBr5N2", "space_group": "P-1", "property": "electric field gradients and quadrupole couplings", "method": {"name": "r²SCAN+rVV10", "program": "dft", "known_error": "In our tests on 74 crystals, 83 quadrupole couplings of various elements lay typically 10% from the measured ones, and within 25% four times in five, though small ones can be far off."}, "notes": ["The gradients are for atoms at rest. Vzz is the tensor's principal value of largest size. A coupling is the size of eQVzz/h, for the isotope's tabulated quadrupole moment Q (Stone, IAEA, INDC(NDS)-0833, 2021, and for Bi arXiv:2503.19488). A site's number counts its element's sites in the structure's order. The gradients are calculated with harder PAW data than usual, which can change the gradients at elements other than Bi by about a tenth.", "Spin–orbit coupling is left out, which can move the gradients at and beside Bi. In our tests it moved some heavy elements' by next to nothing, and Bi's in Bi₂Se₃ by over half.", "Our tests had no ²H, and no ¹⁴N in a molecule. Where water or a CH₃, NH₃ or NH₄ group turns, a measured coupling is an average, and can be far smaller."], "caution": "Some of these results are doubtful; see the notes after them.", "values": {"sites": {"N1": {"Vzz_1e21_V_per_m2": 1.42, "asymmetry": 0.32, "isotope": "14N", "quadrupole_coupling_size_MHz": 0.703, "highest_NQR_line_MHz": 0.583}, "N2": {"Vzz_1e21_V_per_m2": 1.43, "asymmetry": 0.46, "isotope": "14N", "quadrupole_coupling_size_MHz": 0.706, "highest_NQR_line_MHz": 0.611}, "H1": {"Vzz_1e21_V_per_m2": 2.65, "asymmetry": 0.06, "isotope": "2H", "quadrupole_coupling_size_MHz": 0.183, "highest_NQR_line_MHz": 0.14}, "H2": {"Vzz_1e21_V_per_m2": 2.74, "asymmetry": 0.08, "isotope": "2H", "quadrupole_coupling_size_MHz": 0.19, "highest_NQR_line_MHz": 0.146}, "H3": {"Vzz_1e21_V_per_m2": 2.68, "asymmetry": 0.08, "isotope": "2H", "quadrupole_coupling_size_MHz": 0.185, "highest_NQR_line_MHz": 0.143}, "H4": {"Vzz_1e21_V_per_m2": 2.73, "asymmetry": 0.08, "isotope": "2H", "quadrupole_coupling_size_MHz": 0.189, "highest_NQR_line_MHz": 0.145}, "H5": {"Vzz_1e21_V_per_m2": 2.72, "asymmetry": 0.08, "isotope": "2H", "quadrupole_coupling_size_MHz": 0.188, "highest_NQR_line_MHz": 0.145}, "H6": {"Vzz_1e21_V_per_m2": 2.88, "asymmetry": 0.11, "isotope": "2H", "quadrupole_coupling_size_MHz": 0.199, "highest_NQR_line_MHz": 0.155}, "H7": {"Vzz_1e21_V_per_m2": 2.74, "asymmetry": 0.08, "isotope": "2H", "quadrupole_coupling_size_MHz": 0.19, "highest_NQR_line_MHz": 0.146}, "H8": {"Vzz_1e21_V_per_m2": 2.95, "asymmetry": 0.12, "isotope": "2H", "quadrupole_coupling_size_MHz": 0.204, "highest_NQR_line_MHz": 0.159}, "H9": {"Vzz_1e21_V_per_m2": 2.68, "asymmetry": 0.06, "isotope": "2H", "quadrupole_coupling_size_MHz": 0.185, "highest_NQR_line_MHz": 0.142}, "H10": {"Vzz_1e21_V_per_m2": 2.67, "asymmetry": 0.07, "isotope": "2H", "quadrupole_coupling_size_MHz": 0.184, "highest_NQR_line_MHz": 0.141}, "Bi": {"Vzz_1e21_V_per_m2": -3.56, "asymmetry": 0.81, "Vzz_axis": "at 62° to its shortest bond (to Br)", "isotope": "209Bi", "quadrupole_coupling_size_MHz": 36.4, "highest_NQR_line_MHz": 5.73}, "C1": {"Vzz_1e21_V_per_m2": -4.05, "asymmetry": 0.94}, "C2": {"Vzz_1e21_V_per_m2": 4.24, "asymmetry": 0.27}, "C3": {"Vzz_1e21_V_per_m2": 3.82, "asymmetry": 0.17}, "C4": {"Vzz_1e21_V_per_m2": 4.16, "asymmetry": 0.24}, "C5": {"Vzz_1e21_V_per_m2": 4.12, "asymmetry": 0.31}, "C6": {"Vzz_1e21_V_per_m2": -4.0, "asymmetry": 0.94}, "C7": {"Vzz_1e21_V_per_m2": 3.96, "asymmetry": 0.2}, "C8": {"Vzz_1e21_V_per_m2": -3.87, "asymmetry": 0.91}, "C9": {"Vzz_1e21_V_per_m2": 4.05, "asymmetry": 0.23}, "C10": {"Vzz_1e21_V_per_m2": -4.03, "asymmetry": 0.96}, "Br1": {"Vzz_1e21_V_per_m2": 26.2, "asymmetry": 0.07, "isotope": "79Br", "quadrupole_coupling_size_MHz": 195, "highest_NQR_line_MHz": 97.7}, "Br2": {"Vzz_1e21_V_per_m2": -13.0, "asymmetry": 0.31, "isotope": "79Br", "quadrupole_coupling_size_MHz": 97.3, "highest_NQR_line_MHz": 49.4}, "Br3": {"Vzz_1e21_V_per_m2": 23.5, "asymmetry": 0.18, "isotope": "79Br", "quadrupole_coupling_size_MHz": 175, "highest_NQR_line_MHz": 88.1}, "Br4": {"Vzz_1e21_V_per_m2": 28.9, "asymmetry": 0.09, "isotope": "79Br", "quadrupole_coupling_size_MHz": 216, "highest_NQR_line_MHz": 108}, "Br5": {"Vzz_1e21_V_per_m2": 18.3, "asymmetry": 0.27, "isotope": "79Br", "quadrupole_coupling_size_MHz": 137, "highest_NQR_line_MHz": 69.1}}}, "structure": {"cell": {"a": 8.44, "b": 10.18, "c": 11.13, "alpha": 113.22, "beta": 101.46, "gamma": 99.74}, "sites": [["N", "2i", 0.1501, 0.2307, 0.4442], ["N", "2i", 0.2698, 0.3633, 0.1288], ["H", "2i", 0.0537, 0.954, 0.6339], ["H", "2i", 0.0831, 0.691, 0.7894], ["H", "2i", 0.0759, 0.1744, 0.0631], ["H", "2i", 0.2131, 0.8188, 0.4876], ["H", "2i", 0.2117, 0.5725, 0.6812], ["H", "2i", 0.2149, 0.1705, 0.3842], ["H", "2i", 0.3229, 0.7086, 0.355], ["H", "2i", 0.3349, 0.3042, 0.0686], ["H", "2i", 0.35, 0.4184, 0.5259], ["H", "2i", 0.4607, 0.5553, 0.1986], ["Bi", "2i", 0.4336, 0.9346, 0.1565], ["C", "2i", 0.0036, 0.8377, 0.562], ["C", "2i", 0.0159, 0.6089, 0.3883], ["C", "2i", 0.0365, 0.3703, 0.2137], ["C", "2i", 0.0894, 0.7593, 0.4789], ["C", "2i", 0.1052, 0.523, 0.2978], ["C", "2i", 0.1216, 0.2923, 0.1299], ["C", "2i", 0.1449, 0.4575, 0.6138], ["C", "2i", 0.2257, 0.3745, 0.5291], ["C", "2i", 0.261, 0.5916, 0.2936], ["C", "2i", 0.3411, 0.5089, 0.2075], ["Br", "2i", 0.1331, 0.8756, 0.216], ["Br", "2i", 0.2565, 0.9943, 0.9241], ["Br", "2i", 0.3688, 0.6368, 0.965], ["Br", "2i", 0.3781, 0.1217, 0.6468], ["Br", "2i", 0.5021, 0.2474, 0.3434]], "relaxed_in": "r²SCAN+rVV10", "starting_structure": "a measured one from the Crystallography Open Database"}, "ground_state": {"method": "r²SCAN+rVV10", "program": "dft", "energy_above_hull_meV_per_atom": 162, "magnetic_order": "none"}, "notes_on_the_results": {"notes": ["By Löwdin's projections, Bi's p orbital along the axis of Vzz holds 0.68 electrons, and the two across it 0.67 each on average. These counts move charge from anions to cations, so they compare only between sites with like neighbours, and to about 0.03 electron. In our tests an imbalance of under 0.2 electron followed the gradient poorly.", "Where the asymmetry is near 1, Vzz's sign and axis say little.", "The remaining notes are on the crystal's structure and ground state.", "In our tests on crystals of molecules, so narrow a gap in r²SCAN+rVV10 was typically 25 to 40% narrower than HSE06's, which may itself be too narrow."]}, "run_times": {"this_property": ["r²SCAN+rVV10 single point with electric field gradients (56 atoms, 60 k-points, 800 eV cutoff): 1.8 min on 16 vCPUs (AMD EPYC).", "r²SCAN+rVV10 single point (56 atoms, 60 k-points): 51 s on 16 vCPUs (AMD EPYC).", "Together these used 42 vCPU-minutes."]}}